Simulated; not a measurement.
{"formula": "Cs2YMg3F12", "space_group": "R-3m", "property": "band gap", "method": {"name": "HSE06, without phonons or spin–orbit coupling", "program": "dft", "known_error": "In our tests HSE06 and r²SCAN disagreed on which magnets are half-metals, as on Co₂MnSi and Co₂FeSi, and we have no test of one spin's gap against measurement."}, "notes": ["HSE06 exaggerates a metal's splitting of the spins, and can make a half-metal of one that really has no such gap, or no moments.", "The calculation keeps the crystal's symmetry, so it could miss a gap that needs orbitals or charges to order, or atoms to pair.", "The remaining notes are on the crystal's structure and ground state.", "r²SCAN can give a metal moments that are too large, or that the real one lacks, and can choose the wrong order."], "caution": "The crystal's structure or ground state is in some doubt; see the notes after the results.", "values": {"band_gap_eV": 0.0, "gap_of_one_spin_eV": 9.18, "sizes_of_the_largest_moments_within_atomic_spheres_μB": {"F": 0.16}}, "structure": {"cell": {"a": 7.438, "c": 18.691}, "sites": [["Cs", "6c", 0, 0, 0.3839], ["Y", "3a", 0, 0, 0], ["Mg", "9d", 0.5, 0, 0.5], ["F", "18h", 0.1267, 0.8733, 0.18], ["F", "18h", 0.1426, 0.8574, 0.9383]], "relaxed_in": "r²SCAN", "starting_structure": "a calculated one from the Alexandria database"}, "ground_state": {"method": "r²SCAN", "program": "dft", "energy_above_hull_meV_per_atom": 51, "band_gap_eV": 0.0, "magnetic_order": "ferromagnetic", "kind_of_order_is_decided_in_this_method": false}, "notes_on_the_results": {"notes": ["It is a half-metal in HSE06: the majority spin has a gap of 9.18 eV, with the Fermi level about 0.8 eV above the gap's lower edge.", "In r²SCAN it is a half-metal too.", "The remaining notes are on the crystal's structure and ground state.", "The magnetic order is undecided, since a rougher run with opposed spins, which are slight within the atomic spheres, ended near or below parallel spins and wasn't followed up.", "The ground state's Fermi level lies about 0.1 eV below a gap of about 7.6 eV, with 1 hole between them for every 18 atoms. The crystal's carriers and moments are those of holes in its anions' p bands. A functional without exact exchange spreads such holes too far, and so can a hybrid on the same symmetric structure. A real crystal would probably trap them, on single anions or in bonds between two, and not be a magnetic metal."]}, "run_times": {"this_property": ["HSE06 single point with band energies (18 atoms, 4×4×4 k-mesh, bands at 2 k-points, spin-polarised): 36 s on 16 vCPUs (AMD EPYC)."]}}